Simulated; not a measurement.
{"formula": "C17H18O4S", "space_group": "P2_1", "property": "refractive index and optical absorption", "method": {"name": "r²SCAN+rVV10 by independent particles, moved to HSE06's gap, without excitons, local fields, phonons or spin–orbit coupling", "program": "dft", "known_error": "In our tests on three crystals of molecules or rare-gas atoms the refractive index was 6 to 9% too high, partly because their relaxed cells are denser than the measured ones."}, "notes": ["Local fields, which are strong in a molecule or a molecular ion, would lower the index most along its bonds, and can halve the birefringence, though they hardly changed a carbonate's.", "The onsets rest on HSE06's gap, which is too narrow in such crystals, and leave out excitons, which lower a real edge and so take back much of that error, or reverse it. In our two tests, that gap lay 0.3 and 0.4 eV above the measured edge of absorption.", "The remaining notes are on the crystal's structure and ground state.", "In a crystal of molecules, the gap in r²SCAN+rVV10 was typically 35 to 45% narrower than by G₀W₀ in our tests."], "values": {"refractive_index_at_long_wavelengths": 1.73, "electronic_permittivity": 2.99, "refractive_index_at_589_nm": 1.76, "refractive_index_at_589_nm_by_polarisation": {"along b": 1.66, "at 10° from a": 1.76, "at 13° from c": 1.87}, "birefringence_at_long_wavelengths": 0.19, "birefringence_at_589_nm": 0.216, "abbe_number": 27, "onset_of_direct_absorption_at_1_per_μm_eV": 4.84, "onset_above_band_gap_eV": 0.36, "onset_of_direct_absorption_at_10_per_μm_eV": 5.2, "direct_absorption_at_589_nm_per_μm": 0, "efficiency_of_an_ideal_solar_cell_0.5_μm_thick_by_direct_absorption_percent": 0.0}, "structure": {"cell": {"a": 5.669, "b": 8.191, "c": 15.794, "beta": 92.43}, "sites": [["C", "2a", 0.0257, 0.0173, 0.4155], ["C", "2a", 0.0364, 0.2339, 0.9845], ["C", "2a", 0.057, 0.5, 0.6771], ["C", "2a", 0.1223, 0.3238, 0.6912], ["C", "2a", 0.1124, 0.4695, 0.438], ["C", "2a", 0.1369, 0.4358, 0.5248], ["C", "2a", 0.1294, 0.2407, 0.0671], ["C", "2a", 0.1601, 0.1489, 0.9243], ["C", "2a", 0.2746, 0.413, 0.3817], ["C", "2a", 0.3189, 0.3318, 0.5533], ["C", "2a", 0.3425, 0.2766, 0.6447], ["C", "2a", 0.3437, 0.165, 0.0901], ["C", "2a", 0.3728, 0.0704, 0.9454], ["C", "2a", 0.4647, 0.3182, 0.4115], ["C", "2a", 0.4625, 0.0787, 0.0283], ["C", "2a", 0.4463, 0.1769, 0.1786], ["C", "2a", 0.4823, 0.2753, 0.4964], ["H", "2a", 0.0352, 0.0443, 0.5843], ["H", "2a", 0.0267, 0.7467, 0.3296], ["H", "2a", 0.0402, 0.1463, 0.4324], ["H", "2a", 0.0837, 0.0354, 0.2817], ["H", "2a", 0.0346, 0.3056, 0.115], ["H", "2a", 0.1297, 0.7928, 0.0332], ["H", "2a", 0.2039, 0.967, 0.4237], ["H", "2a", 0.2115, 0.5762, 0.692], ["H", "2a", 0.2532, 0.444, 0.3151], ["H", "2a", 0.3615, 0.1432, 0.6459], ["H", "2a", 0.3349, 0.2505, 0.2183], ["H", "2a", 0.3784, 0.7328, 0.8205], ["H", "2a", 0.3722, 0.5178, 0.9545], ["H", "2a", 0.376, 0.6963, 0.4803], ["H", "2a", 0.4056, 0.7827, 0.2667], ["H", "2a", 0.4664, 0.0057, 0.8974], ["H", "2a", 0.4046, 0.7758, 0.6316], ["H", "2a", 0.467, 0.0564, 0.2077], ["O", "2a", 0.1321, -0.0039, 0.7783], ["O", "2a", 0.171, 0.2958, 0.7828], ["O", "2a", 0.2049, 0.6657, 0.1822], ["O", "2a", 0.4514, 0.8477, 0.3161], ["S", "2a", 0.0475, 0.1398, 0.8198]], "relaxed_in": "r²SCAN+rVV10", "starting_structure": "a measured one from the Crystallography Open Database"}, "ground_state": {"method": "r²SCAN+rVV10", "program": "dft", "energy_above_hull_meV_per_atom": 180, "magnetic_order": "none"}, "notes_on_the_results": {"notes": ["Every transition is moved up by 0.75 eV, which makes the least direct gap 4.50 eV, as in HSE06. That is also its band gap, to within 0.02 eV.", "The transition across r²SCAN+rVV10's least direct gap, at Γ, is weak: its Kane energy 2|p|²/m is 0.01 eV, as a mean over polarisations. The first transition at that point whose mean Kane energy is 1 eV or more lies 0.82 eV higher.", "Direct absorption that is under 1 per μm, but can still matter in a thick piece, begins at the least direct gap of 4.50 eV.", "Some polarisation reaches 1 per μm at 4.67 eV, and at 5.18 eV all of them do, a spread of 0.50 eV. The first polarisation lies at 19° from c and the last along b, 90° apart.", "Up to 11 eV, the mean ε₂, smoothed by 0.1 eV, has a peak of 5.7 at 5.9 eV.", "The remaining notes are on the crystal's structure and ground state.", "Its volume ends 7% smaller than in the measured structure from which it began. The calculation leaves out thermal and zero-point expansion."]}, "run_times": {"this_property": ["HSE06 single point with band energies (80 atoms, 8 k-points, bands at 5 k-points): 59 s on 32 vCPUs (Intel Xeon).", "r²SCAN+rVV10 single point with independent-particle optics (80 atoms, 24 k-points, 12-point k-mesh for the optics, 300 bands, k·p interpolation between the k-points): 87 s on 16 vCPUs (Intel Xeon).", "r²SCAN+rVV10 single point with independent-particle optics (80 atoms, 24 k-points, 1 k-point for the optics, 117 empty bands): 1.8 min on 16 vCPUs (Intel Xeon).", "Together these used 84 vCPU-minutes."]}}